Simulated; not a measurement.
{"formula": "Li2FeF5", "space_group": "Cmcm", "property": "relaxed structure and formation energy", "method": {"name": "r²SCAN+U (U = 2.5 eV on Fe)", "program": "dft", "known_error": "On oxides and halides with a U in our tests, it missed measured formation enthalpies by 0.03 eV per atom and volumes by 1% on average. Its competing phases and elements may have used any of our builds. Put on one zero, their energies agreed within 0.13 meV per atom in nine of ten, but about one magnetic run in fifty ended in another state."}, "notes": ["A learned potential took the relaxation's first steps, and DFT finished it. No distortion of lower symmetry was looked for, except any that an order of spins or orbitals brings, so the crystal may be unstable against one.", "The hull is built from a list of measured and predicted phases of these elements, in the same method. Most of those were relaxed by a learned potential and then loosely by DFT, which in a few left the potential's cell as it was.", "The energies of the metals with a U, and of O₂, F₂ and Cl₂, each have a shift that is fitted to measured formation enthalpies.", "In our tests on fluorides of Cr and Co, the method favoured the metal's higher valence by about 0.2 eV per metal atom, which bears on the energy above the hull.", "A label such as F1 counts that element's sites, in the structure's order.", "The formation energy is relative to bcc Li, Fe's fitted energy and F₂'s fitted energy.", "The relaxed crystal is itself among the listed phases, one from the Materials Project.", "Its gap is called direct or indirect in the zone of the magnetic cell, which is twice as large as the crystal's primitive cell and folds its bands.", "In our tests on five chlorides and bromides, the gap in r²SCAN with a U was up to 1.5 eV too narrow. We have tested no fluoride, whose gap may be several eV too narrow.", "r²SCAN+U can choose the wrong magnetic order, or give one to a crystal that really has none."], "structure": {"cell": {"a": 3.822, "b": 9.754, "c": 9.962}, "sites": [["Li", "8f", 0, 0.1339, 0.0543], ["Fe", "4c", 0, 0.812, 0.25], ["F", "4c", 0, 0.2742, 0.25], ["F", "8f", 0, 0.0474, 0.6192], ["F", "8f", 0, 0.3097, 0.5929]], "relaxed_in": "r²SCAN+U (U = 2.5 eV on Fe)", "before_relaxation": {"source": "a calculated one from the Alexandria database", "space_group": "Cmcm", "cell": {"a": 3.878, "b": 10.037, "c": 10.11}, "sites": [["Li", "8f", 0, 0.1311, 0.0589], ["Fe", "4c", 0, 0.8114, 0.25], ["F", "4c", 0, 0.2752, 0.25], ["F", "8f", 0, 0.0516, 0.6185], ["F", "8f", 0, 0.3118, 0.5973]]}}, "values": {"formation_energy_eV_per_atom": -2.89, "energy_above_hull_meV_per_atom": 29, "band_gap_eV": 3.73, "gap_is_direct": true, "least_direct_gap_eV": 3.73, "density_g_per_cm3": 2.95, "volume_Å3_per_atom": 11.61, "magnetic_order": "antiferromagnetic", "kind_of_order_is_decided_in_this_method": true, "net_moment_μB_per_formula_unit": 0.0, "dimensions_of_bonding": 3, "is_polar": false, "nearest_neighbours_Å": {"Li–F": 1.88, "Fe–F": 1.89}, "neighbours": {"Li": "6 F at 1.88 to 2.38 Å", "Fe": "6 F (2 at 1.89, 2 at 1.95 and 2 at 1.96 Å) [FeF₆ octahedron, angles 83 to 106°]", "F1": "2 Fe at 1.95 Å (158° apart) and 2 Li at 2.38 Å", "F2": "2 Li at 1.88 and 1.92 Å and 1 Fe at 1.89 Å", "F3": "1 Fe at 1.96 Å and 3 Li (2 at 2.03 and 1 at 2.26 Å)"}, "shortest_distances_of_other_pairs_Å": {"Li–Li": 2.83, "Li–Fe": 3.08, "Fe–Fe": 3.82}, "lowest_mixture_of_other_formulas": [{"formula": "Li3FeF6", "space_group": "Pna2_1", "share_of_atoms": 0.625, "formation_energy_eV_per_atom": -2.974, "structure_is_from": "the Materials Project"}, {"formula": "LiFeF4", "space_group": "Pbcn", "share_of_atoms": 0.375, "formation_energy_eV_per_atom": -2.828, "structure_is_from": "our own calculations"}], "energy_above_that_mixture_meV_per_atom": 29}, "notes_on_the_results": {"notes": ["Through its 6 F, Li shares edges with 3 Li and 3 Fe, and corners with 3 Li (Li–F–Li 110 to 141°) and 1 Fe. Through its 6 F, Fe shares edges with 6 Li, and corners with 2 Li and 2 Fe (Fe–F–Fe 158°).", "Another structure of this formula, one from the Materials Project in space group C2/c, lies 22 meV per atom below the crystal. That structure has a formation energy of −2.911 eV per atom and 10.4 Å³ per atom, and is listed with 16 atoms in its primitive cell. On its own mesh of k-points, that structure's gap is 3.6 eV in r²SCAN+U (a full calculation may find another magnetic order, and a gap that differs by about 1 eV).", "Occupations of the d shells' natural orbitals, out of 1 for each spin, with U = 2.5 eV on Fe: Fe, majority 0.99 × 5 and minority 0.22, 0.18, 0.08 × 3."]}, "run_times": {"relaxation_and_ground_state": ["The learned potential PET-OMat, first guess at the structure, which DFT may not use (16 atoms): 11 s on 4 vCPUs (AMD EPYC).", "r²SCAN+U single point, 10 runs (spin-polarised): from 9 s (16 atoms, 30 k-points, light settings) to 27 s (32 atoms, 20 k-points, light settings) on 4 vCPUs (Intel Xeon), summing to 2.6 min.", "r²SCAN+U single point, 6 runs (spin-polarised): from 4 s (32 atoms, 24 k-points, light settings) to 26 s (32 atoms, 108 k-points) on 16 vCPUs, summing to 76 s.", "r²SCAN+U relaxation, 2 runs (spin-polarised): 13 s (32 atoms, 36 k-points, 5 steps) and 15 s (16 atoms, 48 k-points, 7 steps) on 16 vCPUs (Intel Xeon).", "r²SCAN+U single point (16 atoms, 30 k-points, light settings): 17 s on 4 vCPUs (Intel Xeon).", "r²SCAN+U single point with band energies, 2 runs (32 atoms, 108 k-points, spin-polarised): 28 s (bands at 19 k-points) and 73 s (bands at 76 k-points) on 16 vCPUs (Intel Xeon).", "Together these used 67 vCPU-minutes."]}}